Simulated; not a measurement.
{"formula": "CuZrNS", "space_group": "R-3m", "property": "electric field gradients and quadrupole couplings", "method": {"name": "r²SCAN", "program": "dft", "known_error": "In our tests on 74 crystals, 83 quadrupole couplings of various elements lay typically 10% from the measured ones, and within 25% four times in five, though small ones can be far off."}, "notes": ["The gradients are for atoms at rest. Vzz is the tensor's principal value of largest size. A coupling is the size of eQVzz/h, for the isotope's tabulated quadrupole moment Q (Stone, IAEA, INDC(NDS)-0833, 2021).", "The remaining notes are on the crystal's structure and ground state.", "r²SCAN puts Cu's and Ag's filled d levels too high, so such a compound's gap is typically 0.6 to 1.1 eV too narrow, and can close."], "structure": {"cell": {"a": 3.666, "c": 29.365}, "sites": [["Cu", "6c", 0, 0, 0.1913], ["Zr", "6c", 0, 0, 0.3773], ["N", "6c", 0, 0, 0.304], ["S", "6c", 0, 0, 0.1091]], "relaxed_in": "r²SCAN", "starting_structure": "a calculated one from the Alexandria database"}, "values": {"sites": {"Cu": {"Vzz_1e21_V_per_m2": 1.74, "asymmetry": 0.0, "Vzz_axis": "along c (towards a neighbouring S)", "isotope": "63Cu", "quadrupole_coupling_size_MHz": 9.26, "highest_NQR_line_MHz": 4.63}, "Zr": {"Vzz_1e21_V_per_m2": 3.7, "asymmetry": 0.0, "isotope": "91Zr", "quadrupole_coupling_size_MHz": 15.7, "highest_NQR_line_MHz": 4.72}, "N": {"Vzz_1e21_V_per_m2": -0.85, "asymmetry": 0.0, "isotope": "14N", "quadrupole_coupling_size_MHz": 0.418, "highest_NQR_line_MHz": 0.313}, "S": {"Vzz_1e21_V_per_m2": 4.03, "asymmetry": 0.0, "isotope": "33S", "quadrupole_coupling_size_MHz": 6.76, "highest_NQR_line_MHz": 3.38}}}, "ground_state": {"method": "r²SCAN", "program": "dft", "energy_above_hull_meV_per_atom": 43, "magnetic_order": "none"}, "notes_on_the_results": {"notes": ["By Löwdin's projections, Cu's d orbitals hold 9.82 electrons, and dxy + dx²−y² − (dxz + dyz)/2 − dz² is +0.03, with z along the axis of Vzz. These counts move charge from anions to cations, so they compare only between sites with like neighbours, and to about 0.03 electron. A positive imbalance makes Vzz more positive, but uneven p orbitals, which aren't counted, often outweigh it."]}, "run_times": {"this_property": ["r²SCAN single point with electric field gradients (8 atoms, 432 k-points): 9 s on 4 vCPUs (AMD EPYC).", "r²SCAN single point (8 atoms, 432 k-points): 8 s on 4 vCPUs (AMD EPYC).", "Together these used 68 vCPU-seconds."]}}